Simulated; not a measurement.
{"formula": "Cd2IBr3", "space_group": "C2/m", "property": "orbital make-up of the electronic states", "method": {"name": "r²SCAN+rVV10, with Löwdin's projections of the states", "program": "our DFT code", "known_error": "In our tests on 61 crystals, our DFT code and VASP agreed within 0.05 eV on a centre and 1 point on a share nine times in ten, but another choice of orbitals often changes a share by 10 to 60% of itself, and typically moves a centre by 0.1 eV, or by 0.3 for an early metal's d and 0.7 for a metal's p."}, "notes": ["Our DFT code projects the states on free atoms' orbitals, made orthogonal by Löwdin's method, and our own script averages over energy, so counts and shares are approximate.", "A shell's centre is the mean energy of the middle 80% of its filled states, over all its element's atoms, and its marks are the means around their 10% and 90% points. Its count includes its share of the bonds, so a formally empty shell has one too.", "In our tests against measurement (in arXiv:1505.05245 and arXiv:2007.11150), r²SCAN put the d states of Zn and Cd 1.6 to 3.2 eV too high.", "Energies are from the valence-band top, and states are counted down to −17 eV. A shell may have gaps between its marks, so its centre is a mean and needn't be a level. Weight in a distant band can pull a mark far out, and the centre too.", "The shares of the highest filled and the lowest empty state are means over any states that are degenerate with them. Those within 0.3 eV can differ, since a flatter band nearby can outweigh that state.", "These states are calculated without spin–orbit coupling, which would split Br 4p and I 5p.", "The remaining notes are on the crystal's structure and ground state.", "The gap of a halide in r²SCAN+rVV10 is typically 25 to 35% too narrow, by our tests."], "caution": "Some of these results are doubtful; see the notes after them.", "values": {"filled_shells": {"Cd 4d": {"electrons_per_atom": 10.0, "centre_eV": -7.63, "lower_mark_eV": -7.8, "upper_mark_eV": -7.5}, "I 5p": {"electrons_per_atom": 5.5, "centre_eV": -1.48, "lower_mark_eV": -3.6, "upper_mark_eV": -0.3}, "Br 4p": {"electrons_per_atom": 5.6, "centre_eV": -2.02, "lower_mark_eV": -3.8, "upper_mark_eV": -0.8}}, "shares_within_0.3_eV_of_the_valence_band_top_percent": {"I 5p": 79, "Br 4p": 18, "Cd 4d": 3, "the rest": 1}, "shares_within_0.3_eV_of_the_conduction_band_bottom_percent": {"Br 4p": 18, "I 5p": 8, "the rest": 74}, "shares_of_the_highest_filled_state_percent": {"I 5p": 85, "Br 4p": 12, "Cd 4d": 3, "the rest": 1}, "shares_of_the_lowest_empty_state_percent": {"Br 4p": 14, "I 5p": 7, "the rest": 79}}, "structure": {"cell": {"a": 17.219, "b": 4.067, "c": 13.972, "beta": 130.93}, "sites": [["Cd", "4i", 0.2531, 0, 0.1275], ["Cd", "4i", 0.2432, 0, 0.6185], ["I", "4i", 0.1186, 0, 0.1865], ["Br", "4i", 0.1269, 0, 0.6933], ["Br", "4i", 0.3713, 0, 0.5556], ["Br", "4i", 0.3675, 0, 0.0554]], "relaxed_in": "r²SCAN+rVV10", "starting_structure": "a calculated one from the Alexandria database"}, "ground_state": {"method": "r²SCAN+rVV10", "program": "our DFT code", "energy_above_hull_meV_per_atom": 8, "magnetic_order": "none"}, "notes_on_the_results": {"notes": ["The rest of the states lies in shells that aren't named, such as most elements' outer s, or in no orbital, as between the atoms. At the conduction-band bottom it is so large that the named shells are a poor description. Most metals' empty p shells aren't projected on, so their neighbours' counts and shares take in part of that weight."]}, "run_times": {"this_property": ["Our DFT code, r²SCAN+rVV10 single point with density of states (12 atoms, 7×7×7 k-mesh, 14×14×14 k-mesh for the density of states): 3.0 min on 16 vCPUs (Intel Xeon)."]}}